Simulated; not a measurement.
{"formula": "BPO4", "space_group": "I-4", "property": "point defect", "of": {"defect": "Al on B's site"}, "method": {"name": "HSE06 supercell at one k-point, with the atoms held where r²SCAN left them after a search in PBEsol, and corrected for its size", "program": "VASP 6.6.1, with our DFT code for the band gap and the permittivities, and pydefect 0.10.1 for the correction", "known_error": "This sort of defect wasn't checked systematically, but donors' levels deeper than 0.1 eV were 0.3 eV from measured ones on average, and anion vacancies' 0.5 eV."}, "notes": ["Charges from +2 to −2 were calculated, in a supercell of 78 atoms whose images lie 9.7 Å apart. There, at one mean-value k-point, away from Γ, VASP relaxed 16 defect structures with PBEsol, and then, with r²SCAN, the best at each charge that the defect held. A relaxation stops, often at its first step in the second functional, once it is predicted to gain under 4 meV more in the first or 8 meV in the second, and that gain is counted. One that runs out of steps may have up to 50 meV left. The size correction (after Kumagai and Oba) uses a static permittivity of 4.6 to 5.1 by axis.", "An electron that might trap itself beside it wasn't sought.", "The remaining notes are on the crystal's structure and ground state.", "The gap in r²SCAN is typically 20 to 30% too narrow, by our tests."], "caution": "Some of these results are doubtful; see the notes after them.", "structure": {"cell": {"a": 4.351, "c": 6.66}, "sites": [["B", "2a", 0, 0, 0], ["P", "2c", 0, 0.5, 0.25], ["O", "8g", 0.1387, 0.2414, 0.1231]], "relaxed_in": "r²SCAN", "starting_structure": "a measured one from the Crystallography Open Database"}, "values": {"stable_charges": null, "transition_levels": null}, "ground_state": {"method": "r²SCAN", "program": "our DFT code", "energy_above_hull_meV_per_atom": 0, "magnetic_order": "none"}, "notes_on_the_results": {"notes": ["VASP then ran HSE06 on four of the defect's structures and on the perfect cell, with the atoms held. Those are the states that were stable in r²SCAN or might become so, and the hybrid hasn't tested any other charge. The valence-band top is the perfect cell's highest level, moved by r²SCAN's step from its k-point to the true top, and the gap of 9.5 eV is HSE06's by our DFT code.", "Its levels in HSE06 aren't settled, since the study in r²SCAN, with self-interaction taken out, traps a hole on it, and the hybrid binds it less than that study does, and by under 0.6 eV if at all, on a structure from that study.", "Counting from the valence-band top, the study from r²SCAN's energies, in the same gap, has (+1/0) at 1.03 eV; (0/−2) at 8.16 eV. That study's energy at a charge of +1 isn't plain r²SCAN's, whose self-interaction tends to spread a carrier. The trapped hole's energy is taken from its orbital, as calculated in the same structure without that carrier. Not all of that study's levels are settled.", "These further numbers aren't settled. By HSE06's own states, at +1, 0, −1 and −2, (+1/0) lies 0.08 eV inside the valence band, and (0/−2) lies 1.31 eV below the conduction-band bottom."]}, "run_times": {"this_property": ["Our DFT code, r²SCAN single point (6 atoms, 144 k-points): 3 s on 4 vCPUs (AMD EPYC).", "Our DFT code, HSE06 single point with band energies (6 atoms, 75 k-points, bands at 4 k-points): 16 s on 16 vCPUs (AMD EPYC).", "Our DFT code, r²SCAN single point with band energies (6 atoms, 7×7×7 k-mesh, bands at 4 k-points): 8 s on 4 vCPUs (AMD EPYC).", "Our DFT code, r²SCAN DFPT Γ-point phonons, permittivity and Born charges with their ground state (6 atoms, 144 k-points, further k-points of its own for the field's response): 12 s on 4 vCPUs (AMD EPYC).", "pydefect, finite-size charge corrections, 20 runs: 1 to 4 s each on 4 vCPUs (AMD EPYC), summing to 42 s.", "Its runs, timed or not, include those on the perfect crystal, and the semilocal search for the defect's structures."]}}